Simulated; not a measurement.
{"formula": "AuSbAs2", "space_group": "C2/m", "property": "Bader charges", "method": {"name": "r²SCAN, with Bader's analysis of the density", "program": "our DFT code", "known_error": "In our tests on over 100 crystals, our DFT code's and VASP's mean charges of an element differed by 0.01 e in the median, and by about 0.3 e at most, in perchlorates, where our DFT code's match a calculation with all the electrons."}, "notes": ["A Bader charge is not an oxidation state: in a salt it's usually smaller, and in an alloy it also counts how the atoms share the space.", "Our own script averages the atoms' charges, and gives any maximum of the density on a bond between two like atoms of a non-metal or metalloid to those atoms.", "Electrons between the atoms, as in an electride, count as an atom's unless the density has a maximum there.", "The values leave out spin–orbit coupling."], "values": {"mean_charges_e": {"Au": -0.42, "Sb": 0.49, "As": -0.04}, "mean_basin_volumes_Å3": {"Au": 23.1, "Sb": 23.6, "As": 21.7}}, "structure": {"cell": {"a": 11.829, "b": 3.642, "c": 4.488, "beta": 111.18}, "sites": [["Au", "2a", 0, 0, 0], ["Sb", "2d", 0, 0.5, 0.5], ["As", "4i", 0.2382, 0, 0.1718]], "relaxed_in": "r²SCAN", "starting_structure": "a calculated one from the Alexandria database"}, "ground_state": {"method": "r²SCAN", "program": "our DFT code", "energy_above_hull_meV_per_atom": 34, "magnetic_order": "none"}, "run_times": {"this_property": ["Our DFT code, r²SCAN single point with Bader charges (4 atoms, 2,700 k-points): 18 s on 16 vCPUs (AMD EPYC)."]}}